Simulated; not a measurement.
{"formula": "Gd(SO4)(OH)", "space_group": "P2_1/c", "property": "Bader charges", "method": {"name": "r²SCAN, with Bader's analysis of the density", "program": "our DFT code", "known_error": "In our tests on over 100 crystals, our DFT code's and VASP's mean charges of an element differed by 0.01 e in the median, and by about 0.3 e at most, in perchlorates, where our DFT code's match a calculation with all the electrons."}, "notes": ["Sites are numbered by element in the order of the structure's list, and are given only where an element's atoms differ by 0.05 e or more.", "A Bader charge is not an oxidation state: in a salt it's usually smaller, and in an alloy it also counts how the atoms share the space.", "Our own script averages the atoms' charges, and gives any maximum of the density on a bond between two like atoms of a non-metal or metalloid to those atoms.", "The remaining notes are on the crystal's structure and ground state.", "The gap in r²SCAN is typically 20 to 30% too narrow, by our tests.", "r²SCAN can choose the wrong magnetic order, or give one to a crystal that really has none."], "caution": "The crystal's structure or ground state is in some doubt; see the notes after the results.", "values": {"mean_charges_e": {"Gd": 2.31, "H": 0.6, "S": 4.12, "O": -1.41}, "charges_of_unlike_sites_e": {"O1": -1.43, "O2": -1.43, "O3": -1.29, "O4": -1.43, "O5": -1.44}, "mean_basin_volumes_Å3": {"Gd": 14.1, "H": 2.2, "S": 3.3, "O": 13.6}}, "structure": {"cell": {"a": 4.413, "b": 12.254, "c": 6.953, "beta": 111.02}, "sites": [["Gd", "4e", 0.1639, 0.0618, 0.3014], ["H", "4e", 0.2128, 0.6541, -0.0206], ["S", "4e", 0.4119, 0.1475, 0.8917], ["O", "4e", 0.1982, 0.0687, 0.9511], ["O", "4e", 0.2353, 0.2503, 0.8268], ["O", "4e", 0.235, 0.5826, 0.0432], ["O", "4e", 0.2917, 0.6661, 0.431], ["O", "4e", 0.4808, 0.0991, 0.7176]], "relaxed_in": "r²SCAN", "starting_structure": "a measured one from the Crystallography Open Database"}, "ground_state": {"method": "r²SCAN", "program": "our DFT code", "energy_above_hull_meV_per_atom": 0, "magnetic_order": "antiferromagnetic", "kind_of_order_is_decided_in_this_method": false}, "notes_on_the_results": {"notes": ["The remaining notes are on the crystal's structure and ground state.", "The magnetic order is undecided, since the lowest states are too close to rank with confidence."]}, "run_times": {"this_property": ["Our DFT code, r²SCAN single point with Bader charges (32 atoms, 108 k-points, spin-polarised): 2.1 min on 16 vCPUs (AMD EPYC)."]}}